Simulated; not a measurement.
{"formula": "RbDyS2", "space_group": "R-3m", "property": "point defect", "of": {"defect": "S vacancy"}, "method": {"name": "HSE06 supercell at one k-point, with the atoms held where r²SCAN+rVV10 left them after a search in PBEsol, and corrected for its size", "program": "VASP 6.6.1, with our DFT code for the band gap and the permittivities, and pydefect 0.10.1 for the correction", "known_error": "Seven anion vacancies' levels were 0.5 eV from measured ones on average."}, "notes": ["Charges from +2 to 0 were calculated, in a supercell of 48 atoms whose images lie 11.3 Å apart. There, at one mean-value k-point, away from Γ, VASP relaxed six defect structures with PBEsol, and then, with r²SCAN+rVV10, the best at each charge that the defect held. A relaxation stops, often at its first step in the second functional, once it is predicted to gain under 4 meV more in the first or 8 meV in the second, and that gain is counted. One that runs out of steps may have up to 50 meV left. The size correction (after Kumagai and Oba) uses a static permittivity of 7.3 to 13.0 by axis.", "The remaining notes are on the crystal's structure and ground state.", "Dy is calculated as trivalent, with its 4f electrons held in the core, so their moment and levels are left out. Its PAW file is pslibrary's, regenerated with an added f projector that was set by agreement with VASP.", "The gap in r²SCAN+rVV10 is usually too narrow, but the 4f levels that are left out, above all Pr's and Tb's, can really lie inside a wide gap, and make the real one narrower still."], "caution": "Some of these results are doubtful; see the notes after them.", "structure": {"cell": {"a": 4.036, "c": 22.828}, "sites": [["Rb", "3a", 0, 0, 0], ["Dy", "3b", 0, 0, 0.5], ["S", "6c", 0, 0, 0.2312]], "relaxed_in": "r²SCAN+rVV10", "starting_structure": "a measured one from the Crystallography Open Database"}, "values": {"host_band_gap_eV": 3.19, "stable_charges": [2, 1, 0], "further_charges_may_be_stable": true, "transition_levels": [{"charges": "+2/+1", "above_valence_band_eV": 1.94, "below_conduction_band_eV": 1.26}, {"charges": "+1/0", "above_valence_band_eV": 2.89, "below_conduction_band_eV": 0.3}]}, "ground_state": {"method": "r²SCAN+rVV10", "program": "our DFT code", "energy_above_hull_meV_per_atom": 0, "magnetic_order_without_4f_moments": "none"}, "notes_on_the_results": {"notes": ["VASP then ran HSE06 on three of the defect's structures and on the perfect cell, with the atoms held. Those are the states that were stable in r²SCAN or might become so, and the hybrid hasn't tested any other charge. The valence-band top is the perfect cell's highest level, moved by r²SCAN's step from its k-point to the true top, and the gap of 3.2 eV is HSE06's by our DFT code. The 4f electrons of Dy are held in the core, so any band edge, level or trapping that they would bring is left out.", "As the Fermi level rises through the gap, the defect's charge goes from +2 to +1, then 0. (+2/+1) lies 1.94 eV above the valence-band top and 1.26 eV below the conduction-band bottom. (+1/0) lies 2.89 eV above the valence-band top and 0.30 eV below the conduction-band bottom. No negative state was found to be stable in the gap.", "Counting from the valence-band top, the study from r²SCAN+rVV10's energies, in the same gap, has (+2/+1) at 1.77 eV; (+1/0) at 2.84 eV.", "At a charge of +2, its 3 nearest Dy (at first 2.76 Å away) move about 0.3 Å outwards, and its 3 nearest Rb (at first 3.30 Å away) move about 0.1 Å outwards. At a charge of +1, with one unpaired electron and 65% of the atoms' spin on three Dy, its 3 nearest Dy (at first 2.76 Å away) move about 0.1 Å outwards, and its 3 nearest Rb (at first 3.30 Å away) move by under 0.05 Å on average. At a charge of 0, its 3 nearest Dy (at first 2.76 Å away) move by under 0.05 Å on average, and its 3 nearest Rb (at first 3.30 Å away) move about 0.05 Å inwards.", "No run was made at a negative charge, since the search stops where PBEsol shows no level of the defect's own for more electrons, so such a state isn't ruled out.", "HSE06 often makes so wide a gap too narrow, by a few tenths of an eV or, in the widest, by over 2 eV, so levels may lie further from one edge or both than is given, and one just inside the true gap may be missed."]}, "run_times": {"this_property": ["Our DFT code, r²SCAN single point, 2 runs (4 atoms): 5 s (100 k-points) and 6 s (432 k-points) on 4 vCPUs (AMD EPYC).", "Our DFT code, r²SCAN single point with band energies, 3 runs (4 atoms): from 5 s (100 k-points, bands at 8 k-points) to 6 s (196 k-points, bands at 4 k-points) on 4 vCPUs (AMD EPYC), summing to 17 s.", "Our DFT code, HSE06 single point (4 atoms, 100 k-points): 11 s on 16 vCPUs (AMD EPYC).", "Our DFT code, r²SCAN DFPT Γ-point phonons, permittivity and Born charges with their ground state (4 atoms, 100 k-points, 240-point k-mesh for the field's response in a reduced basis, 1,400-point k-mesh for the sum of the electric susceptibility): 2.7 min on 4 vCPUs (AMD EPYC).", "pydefect, finite-size charge corrections, 8 runs: 2 to 3 s each on 4 vCPUs (AMD EPYC), summing to 17 s.", "Its runs, timed or not, include those on the perfect crystal, and the semilocal search for the defect's structures."]}}